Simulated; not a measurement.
{"formula": "Mg2Hg2RuO6", "space_group": "C2/m", "property": "band gap", "method": {"name": "HSE06, without phonons or spin–orbit coupling", "program": "dft", "known_error": "In our one test on a magnet of a 4d or 5d metal HSE06's gap was about 2 eV wider than the measured one, and in 44 magnetic insulators of 3d metals it missed by 0.7 eV on average."}, "notes": ["Whether the gap is direct is judged in the zone of the magnetic cell, which is twice as large as the crystal's primitive cell and folds its bands.", "Spin–orbit coupling, which is left out, may change this gap.", "The remaining notes are on the crystal's structure and ground state.", "The magnetic orders were compared without spin–orbit coupling, which is strong on Ru, and can change which is lowest.", "r²SCAN can choose the wrong magnetic order, or give one to a crystal that really has none."], "values": {"band_gap_eV": 2.28, "gap_type": "indirect", "least_direct_gap_eV": 2.35, "band_gap_with_spin_orbit_eV": null}, "structure": {"cell": {"a": 5.327, "b": 9.326, "c": 6.071, "beta": 97.95}, "sites": [["Mg", "4g", 0, 0.341, 0], ["Hg", "4h", 0, 0.1634, 0.5], ["Ru", "2a", 0, 0, 0], ["O", "4i", 0.3328, 0, 0.1652], ["O", "8j", 0.1294, 0.1667, 0.8252]], "relaxed_in": "r²SCAN", "starting_structure": "a calculated one from the Alexandria database"}, "ground_state": {"method": "r²SCAN", "program": "dft", "energy_above_hull_meV_per_atom": 44, "band_gap_eV": 0.83, "band_gap_with_spin_orbit_eV": 0.84, "magnetic_order": "antiferromagnetic"}, "notes_on_the_results": {"notes": ["HSE06 with spin–orbit coupling isn't set up here for magnets. The change that the coupling makes in r²SCAN would leave a gap of 2.29 eV, but what it does to this partly filled shell there needn't hold in HSE06."]}, "run_times": {"this_property": ["HSE06 single point with band energies (22 atoms, 24 k-points, bands at 5 k-points, spin-polarised): 75 s on 16 vCPUs (Intel Xeon)."]}}